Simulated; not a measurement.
{"formula": "Na2UI6", "space_group": "R-3", "property": "effective masses", "method": {"name": "r²SCAN+rVV10 without spin–orbit coupling or phonons, as the bare bands' conductivity masses, averaged over each edge's carriers at 300 K", "program": "The DFT code and BoltzTraP2 26.3.1"}, "notes": ["A carrier's mass is the harmonic mean over directions.", "The distance to the next band is the least at one k-point, among the states within 0.1 eV of the edge.", "The masses are averaged over magnetic domains.", "The moments are held in their order, which a real crystal may have lost at 300 K. Another order, even of nearly the same energy, can halve or double a heavy mass.", "Values are capped at 50 mₑ. A heavier mass is only rough, and the interpolation's noise can make it far too light.", "In reality an actinide's 5f bands are much changed by spin–orbit coupling and by correlation, which are left out, so the figures for any edge that is made of them are only a rough guide.", "The remaining notes are on the crystal's structure and ground state.", "A partly filled 5f shell has several states in r²SCAN, and a calculation can end in one that is up to 0.1 eV per atom above the lowest, with another gap and another ranking of the magnetic orders.", "The ground state's moments on uranium are the spins alone, without the orbital moments that spin–orbit coupling brings. The real moments on uranium, and their order, may be quite different, or they may vanish.", "r²SCAN puts the filled 5f levels of uranium too high and the empty ones too low, so the real gap may be much wider than r²SCAN's, as it was by 1.5 to 2 eV in our tests of three dioxides.", "With spin–orbit coupling a gap in r²SCAN+rVV10 is usually too narrow, so it needn't be nearer the real one than the gap without.", "r²SCAN+rVV10 can choose the wrong magnetic order, or give one to a crystal that really has none."], "caution": "Some of these results are doubtful; see the notes after them.", "structure": {"cell": {"a": 7.714, "c": 20.765}, "sites": [["Na", "6c", 0, 0, 0.3311], ["U", "3a", 0, 0, 0], ["I", "18f", 0.005, 0.3201, 0.0853]], "relaxed_in": "r²SCAN+rVV10", "starting_structure": "a calculated one from the Materials Project"}, "values": {"electron_mass_mₑ": 25, "electron_masses_by_direction_mₑ": {"in the ab plane": 18, "along c": "over 50"}, "electron_density_of_states_mass_mₑ": 13, "effective_density_of_conduction_states_at_300_K_per_cm3": 1.2e+21, "distance_to_the_next_conduction_band_of_its_spin_eV": 0.0, "hole_mass_mₑ": 11, "hole_masses_by_direction_mₑ": {"in the ab plane": 18, "along c": 6.0}, "hole_density_of_states_mass_mₑ": 8.0, "effective_density_of_valence_states_at_300_K_per_cm3": 5.7e+20, "distance_to_the_next_valence_band_of_its_spin_eV": 0.0}, "ground_state": {"method": "r²SCAN+rVV10", "program": "dft", "energy_above_hull_meV_per_atom": 0, "magnetic_order": "antiferromagnetic", "kind_of_order_is_decided_in_this_method": false}, "notes_on_the_results": {"notes": ["Electrons: 18.2 mₑ in the ab plane and 110 along c, with a harmonic mean of 25.1. Their density-of-states mass, with all bands and valleys, is 12.9 mₑ. At the edge's own wavevector, the next band of its spin lies 0.05 eV higher. Among the states within 0.1 eV of the edge, that vertical distance falls to zero.", "The gap of these bands, 0.97 eV, is well under HSE06's, 2.57, so their edges may be other states than the real ones, or have other shapes.", "The magnetic cell is twice as large as the crystal's primitive cell. That folds the bands, so the next band can be the same one, brought from another wavevector.", "The remaining notes are on the crystal's structure and ground state.", "The magnetic order is undecided, since the states that were compared may fill their orbitals differently.", "In its magnetic order, a distortion strains the crystal by up to 0.4% and shifts atoms by up to 0.01 Å, which is averaged out in the structure that is given.", "The ground state's band edges weren't searched for again with spin–orbit coupling, so its gap with that may be too wide."], "on_the_method": {"known_error": "We have no test on magnets or on bands as narrow as its electrons' and holes', whose masses depend strongly on the functional, and whose real carriers often hop as small polarons."}}, "run_times": {"this_property": ["r²SCAN+rVV10 single point with band energies, 5 runs (18 atoms, 200 k-points, spin-polarised): from 1.9 min (bands at 32 k-points) to 3.9 min (bands at 320 k-points) on 16 vCPUs, summing to 15 min.", "BoltzTraP2, band interpolation and Boltzmann transport (18 atoms, 8 bands, 291 irreducible k-points): 6 s on 4 vCPUs (AMD EPYC).", "Together these used 3.9 vCPU-hours."]}}